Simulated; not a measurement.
{"series": "Permittivity and gap: rutile TiO₂ with 2 M for Ti and 1 W for Ti in 16 formula units, in the lowest arrangement found, stress-free", "what_changes": "M", "about": "These values are gathered from the members' own records, and the series may have further members that aren't given here. A pair of members is compared in the methods that have both. The methods disagree on it if two put it in opposite orders, each by more than any stated margin, and it's otherwise too close to tell if one is within that margin. Signs are counted likewise. A percentage is null where the mean size is within the margin. Agreement between methods doesn't show that they're right.", "quantities": [{"quantity": "1000 over the mean static permittivity", "methods_and_checks": ["DFT in VASP at 0 K, in small ordered cells, from structures that the learned potential PET-MAD proposed. Each functional has its own relaxations. A ferroelectric cell's permittivity is that of one frozen domain. So a dopant or strain that makes it more polar can lower it here, and yet raise it at room temperature, by bringing the Curie point nearer. No such permittivity has a check against measurements. Of the checks against measurements that bear on such cells, r²SCAN+rVV10 passed 1 and missed 3, as the members' records say. It missed the check of changes with doping and alloying. A doped cell is one arrangement in one shape of cell, either of which can decide the sign of a change. Undoped rutile TiO₂ is much too soft here. Its permittivity in r²SCAN+rVV10 is about 270 along a and 440 along c, against a measured 90 and 167 at room temperature, and 115 and 251 at 4 K (Samara and Peercy). So it probably turns polar too readily with strain or dopants. In PBEsol even the stress-free crystal distorts, by its vibration at (½, ½, ¼), which the real one doesn't."]}, {"quantity": "the permittivity between fields of ±1 MV/cm along the most polarisable axis", "methods_and_checks": ["DFT in VASP at 0 K, in small ordered cells, from structures that the learned potential PET-MAD proposed. Each functional has its own relaxations. Of the checks against measurements that bear on such cells, r²SCAN+rVV10 passed none and missed 1, as the members' records say. A doped cell is one arrangement in one shape of cell, either of which can decide the sign of a change."], "agreement": {"margin": 5.8, "all methods": {"on_each_pair's_order": {"agree": 8, "disagree": 0, "too_close_to_tell": 2}}, "LDA against r²SCAN+rVV10": {"on_each_pair's_order": {"agree": 9, "disagree": 0, "too_close_to_tell": 1}, "mean_difference": -17.5, "mean_absolute_difference_as_percent_of_the_mean_size": 11.2}}}, {"quantity": "the gap, in eV", "methods_and_checks": ["DFT in VASP at 0 K, in small ordered cells, from structures that the learned potential PET-MAD proposed. Each functional has its own relaxations, but for the hybrids and any G₀W₀, which are on the r²SCAN+rVV10 structures. Of the checks against measurements that bear on such cells, HSE06 passed 1 and missed none, as the members' records say. A doped cell is one arrangement in one shape of cell, either of which can decide the sign of a change."], "agreement": {"margin": 0.02, "all methods": {"on_each_pair's_order": {"agree": 6, "disagree": 2, "too_close_to_tell": 2}}, "LDA against r²SCAN+rVV10": {"on_each_pair's_order": {"agree": 7, "disagree": 0, "too_close_to_tell": 3}, "mean_difference": -0.41, "mean_absolute_difference_as_percent_of_the_mean_size": 17.9}, "HSE06 against r²SCAN+rVV10": {"on_each_pair's_order": {"agree": 8, "disagree": 0, "too_close_to_tell": 2}, "mean_difference": 1.12, "mean_absolute_difference_as_percent_of_the_mean_size": 49.0}, "dielectric-dependent hybrid against r²SCAN+rVV10": {"on_each_pair's_order": {"agree": 8, "disagree": 0, "too_close_to_tell": 2}, "mean_difference": 0.9, "mean_absolute_difference_as_percent_of_the_mean_size": 39.2}}}]}